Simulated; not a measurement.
{"series": "abstraction by a radical, as the reaction changes (crystal: Ge; face: (110); cover of the other sites: Cl; at a surface Ge atom)", "what_changes": "the reaction", "about": "These values are gathered from the members' own records, and the series may have further members that aren't given here. A pair of members is compared in the methods that have both. The methods disagree on it if two put it in opposite orders, each by more than any stated margin, and it's otherwise too close to tell if one is within that margin. Signs are counted likewise. A percentage is null where the mean size is within the margin. Agreement between methods doesn't show that they're right.", "quantities": [{"quantity": "the largest rise on the whole way from the reactants to the products, any desorption included, in eV", "methods_and_checks": [{"for": ["H(g) + Cl* → HCl(g)"], "about": "Plane-wave PAW DFT on slabs in the DFT code, with no zero-point terms. A learned potential proposed the structures, r²SCAN+rVV10 converged them, and any other method is a single point on those. This sort of step missed our check against measurements. Against 3 measured activation energies for an H atom to take hydrogen from silicon or diamond, with zero-point terms added and the lowest of our mechanisms for each, r²SCAN+rVV10 was off by 0.15 eV on average (131% of their mean size), and too low in each. Most of that error is diamond's, as silicon has almost no barrier. RPBE has no dispersion term, so can put a state that dispersion binds, as it does a large adsorbed molecule, far too high. The methods' agreement is therefore also counted without it. A value “on a cluster” is a hybrid's on the slab, corrected to the named method on a cluster that is cut from it, and so isn't independent of that hybrid's."}, {"for": ["SiH₃(g) + Cl* → SiH₃Cl(g)"], "about": "Plane-wave PAW DFT on slabs in the DFT code, with no zero-point terms. A learned potential proposed the structures, r²SCAN+rVV10 converged them, and any other method is a single point on those. This sort of step missed our check against measurements. Against 3 measured activation energies for an H atom to take hydrogen from silicon or diamond, with zero-point terms added and the lowest of our mechanisms for each, r²SCAN+rVV10 was off by 0.15 eV on average (131% of their mean size), and too low in each. Most of that error is diamond's, as silicon has almost no barrier. RPBE has no dispersion term, so can put a state that dispersion binds, as it does a large adsorbed molecule, far too high. The methods' agreement is therefore also counted without it."}], "members": [{"member": "H(g) + Cl* → HCl(g)", "r²SCAN+rVV10": 0.31, "HSE06-D3(BJ)": 0.32, "rev-vdW-DF2": 0.3, "RPBE": 0.07}, {"member": "SiH₃(g) + Cl* → SiH₃Cl(g)", "note": "No saddle was found.", "r²SCAN+rVV10": 0.36, "HSE06-D3(BJ)": 0.41, "rev-vdW-DF2": 0.36, "RPBE": 0.0}], "agreement": {"margin": 0.03, "all methods but RPBE": {"on_each_member's_sign": {"agree": 2, "disagree": 0}, "on_each_pair's_order": {"agree": 1, "disagree": 0}}, "all methods": {"on_each_member's_sign": {"agree": 1, "disagree": 0, "too_close_to_tell": 1}, "on_each_pair's_order": {"agree": 0, "disagree": 1}}, "HSE06-D3(BJ) against r²SCAN+rVV10": {"on_each_member's_sign": {"agree": 2, "disagree": 0}, "on_each_pair's_order": {"agree": 1, "disagree": 0}, "mean_difference": 0.03, "mean_absolute_difference_as_percent_of_the_mean_size": 9.0, "mean_absolute_difference_in_changes_between_members_as_percent_of_their_mean_size": 80.0}, "rev-vdW-DF2 against r²SCAN+rVV10": {"on_each_member's_sign": {"agree": 2, "disagree": 0}, "on_each_pair's_order": {"agree": 1, "disagree": 0}, "mean_difference": -0.005, "mean_absolute_difference_as_percent_of_the_mean_size": 1.5, "mean_absolute_difference_in_changes_between_members_as_percent_of_their_mean_size": 20.0}, "RPBE against r²SCAN+rVV10": {"on_each_member's_sign": {"agree": 1, "disagree": 0, "too_close_to_tell": 1}, "on_each_pair's_order": {"agree": 0, "disagree": 1}, "mean_difference": -0.3, "mean_absolute_difference_as_percent_of_the_mean_size": 89.6, "mean_absolute_difference_in_changes_between_members_as_percent_of_their_mean_size": 240.0}}}, {"quantity": "the reaction energy, in eV", "methods_and_checks": [{"for": ["H(g) + Cl* → HCl(g)"], "about": "Plane-wave PAW DFT on slabs in the DFT code, with no zero-point terms. A learned potential proposed the structures, r²SCAN+rVV10 converged them, and any other method is a single point on those. This sort of step missed our check against measurements. Against 3 measured activation energies for an H atom to take hydrogen from silicon or diamond, with zero-point terms added and the lowest of our mechanisms for each, r²SCAN+rVV10 was off by 0.15 eV on average (131% of their mean size), and too low in each. Most of that error is diamond's, as silicon has almost no barrier. RPBE has no dispersion term, so can put a state that dispersion binds, as it does a large adsorbed molecule, far too high. The methods' agreement is therefore also counted without it. A value “on a cluster” is a hybrid's on the slab, corrected to the named method on a cluster that is cut from it, and so isn't independent of that hybrid's."}, {"for": ["SiH₃(g) + Cl* → SiH₃Cl(g)"], "about": "Plane-wave PAW DFT on slabs in the DFT code, with no zero-point terms. A learned potential proposed the structures, r²SCAN+rVV10 converged them, and any other method is a single point on those. This sort of step missed our check against measurements. Against 3 measured activation energies for an H atom to take hydrogen from silicon or diamond, with zero-point terms added and the lowest of our mechanisms for each, r²SCAN+rVV10 was off by 0.15 eV on average (131% of their mean size), and too low in each. Most of that error is diamond's, as silicon has almost no barrier. RPBE has no dispersion term, so can put a state that dispersion binds, as it does a large adsorbed molecule, far too high. The methods' agreement is therefore also counted without it."}], "members": [{"member": "H(g) + Cl* → HCl(g)", "r²SCAN+rVV10": -1.42, "HSE06-D3(BJ)": -1.29, "rev-vdW-DF2": -1.77, "RPBE": -2.05}, {"member": "SiH₃(g) + Cl* → SiH₃Cl(g)", "r²SCAN+rVV10": -1.53, "HSE06-D3(BJ)": -1.47, "rev-vdW-DF2": -1.77, "RPBE": -2.04}], "agreement": {"margin": 0.03, "all methods but RPBE": {"on_each_member's_sign": {"agree": 2, "disagree": 0}, "on_each_pair's_order": {"agree": 0, "disagree": 0, "too_close_to_tell": 1}}, "all methods": {"on_each_member's_sign": {"agree": 2, "disagree": 0}, "on_each_pair's_order": {"agree": 0, "disagree": 0, "too_close_to_tell": 1}}, "HSE06-D3(BJ) against r²SCAN+rVV10": {"on_each_member's_sign": {"agree": 2, "disagree": 0}, "on_each_pair's_order": {"agree": 1, "disagree": 0}, "mean_difference": 0.095, "mean_absolute_difference_as_percent_of_the_mean_size": 6.4, "mean_absolute_difference_in_changes_between_members_as_percent_of_their_mean_size": 63.6}, "rev-vdW-DF2 against r²SCAN+rVV10": {"on_each_member's_sign": {"agree": 2, "disagree": 0}, "on_each_pair's_order": {"agree": 0, "disagree": 0, "too_close_to_tell": 1}, "mean_difference": -0.295, "mean_absolute_difference_as_percent_of_the_mean_size": 20.0, "mean_absolute_difference_in_changes_between_members_as_percent_of_their_mean_size": 100.0}, "RPBE against r²SCAN+rVV10": {"on_each_member's_sign": {"agree": 2, "disagree": 0}, "on_each_pair's_order": {"agree": 0, "disagree": 0, "too_close_to_tell": 1}, "mean_difference": -0.57, "mean_absolute_difference_as_percent_of_the_mean_size": 38.6, "mean_absolute_difference_in_changes_between_members_as_percent_of_their_mean_size": 109.1}}}]}